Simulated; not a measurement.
{"formula": "Hg3GeTe2F6", "space_group": "C2/m", "property": "band gap", "method": {"name": "HSE06, without phonons or spin–orbit coupling, but for the values that name the coupling", "program": "dft", "known_error": "In our tests on 150 semiconductors to which it gave 1 to 4 eV, HSE06 missed the measured gap by 0.3 eV on average, and was up to about 1 eV too narrow in ionic ones."}, "notes": ["HSE06's band edges were sought on its k-mesh, at points where the ground state's bands lie at or near their edges, and where its own levels pointed to a narrower gap. So a place that symmetry doesn't fix is usually taken from those bands, and is only rough.", "The change that spin–orbit coupling makes to the gap is from HSE06 made self-consistent with it.", "In our tests on 16 gaps under 4 eV, HSE06 with the coupling was 0.2 eV narrower than measured on average, and it can be 1 eV narrower in an ionic crystal.", "Coordinates of k are in the reciprocal axes of the conventional cell."], "structure": {"cell": {"a": 13.348, "b": 7.095, "c": 4.995, "beta": 99.93}, "sites": [["Hg", "2a", 0, 0, 0], ["Hg", "4f", 0.25, 0.25, 0.5], ["Ge", "2d", 0, 0.5, 0.5], ["Te", "4i", 0.2015, 0, 0.1006], ["F", "4i", 0.401, 0, 0.7053], ["F", "8j", 0.0682, 0.3166, 0.7097]], "relaxed_in": "r²SCAN+rVV10", "starting_structure": "a calculated one from the Alexandria database"}, "values": {"band_gap_eV": 3.12, "gap_type": "indirect", "valence_top_at": "zone-boundary point k = (1, 0, 0)", "conduction_bottom_at": "near k = (0, 0, 0.06)", "least_direct_gap_eV": 3.36, "least_direct_gap_at": "near k = (0, 0, 0.06)", "band_gap_with_spin_orbit_eV": 3.07, "least_direct_gap_with_spin_orbit_eV": 3.28}, "ground_state": {"method": "r²SCAN+rVV10", "program": "dft", "energy_above_hull_meV_per_atom": 0, "band_gap_eV": 2.67, "band_gap_with_spin_orbit_eV": 2.64, "magnetic_order": "none"}, "run_times": {"this_property": ["HSE06 single point with band energies, 2 runs (12 atoms): 17 s (30 k-points, bands at 3 k-points) and 32 s (48 k-points, bands at 8 k-points) on 16 vCPUs (Intel Xeon).", "HSE06+SOC single point with band energies (12 atoms, 30 k-points, bands at 3 k-points): 2.0 min on 32 vCPUs (Intel Xeon).", "Together these used 78 vCPU-minutes."]}}